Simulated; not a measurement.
{"formula": "Ba2SrTi3O9", "space_group": "Cmm2", "property": "Seebeck coefficient against doping and temperature", "of": {"carriers": "electrons"}, "method": {"name": "Boltzmann equation at a constant relaxation time, on HSE06's bands with spin–orbit coupling, as our own script fitted them to its levels and r²SCAN's", "program": "The DFT code and BoltzTraP2 26.3.1", "known_error": "In our only tests with gaps over 1 eV in r²SCAN, on three oxides and TiCoSb, whose gaps reach 2.2 eV, it fell short of all 14 measured coefficients, typically by a third. Our checks add no k-points between the lines that a note describes, so a value can occasionally be off by several times what they show, above all where many bands cross near an edge, as in a supercell."}, "notes": ["Each mass is that of one parabolic band with as many electrons and the same conductivity or Seebeck coefficient.", "While one sign of carrier conducts, the coefficient depends on how the relaxation time changes with energy, and not on its length. The second set of values has scattering in proportion to the density of states, which in doped crystals missed measurements by more, nearly always falling short, and sometimes had the wrong sign.", "Doping only moves the Fermi level in the static crystal's bands, which is crude at 10²¹ per cm³. Phonon drag and polarons are left out, and whether the crystal can be so doped or so heated isn't calculated.", "The remaining notes are on the crystal's structure and ground state.", "The gap in r²SCAN is typically 20 to 30% too narrow, by our tests."], "caution": "Some of these results are doubtful; see the notes after them.", "structure": {"cell": {"a": 5.593, "b": 16.755, "c": 4.038}, "sites": [["Ba", "4e", 0, 0.333, 0], ["Sr", "2a", 0, 0, 0.0118], ["Ti", "2b", 0, 0.5, 0.5161], ["Ti", "4e", 0, 0.1647, 0.5159], ["O", "2b", 0, 0.5, 0.971], ["O", "4c", 0.25, 0.25, 0.4844], ["O", "4e", 0, 0.1629, 0.9717], ["O", "8f", 0.2469, 0.0817, 0.4788]], "relaxed_in": "r²SCAN", "starting_structure": "a calculated one from the Materials Project"}, "values": {"net_doping_per_cm3": [1e+18, 1e+19, 1e+20, 1e+21], "seebeck_coefficient_microvolt_per_K": {"300 K": [-512, -316, -142, -33], "600 K": [-610, -413, -223, -75], "900 K": [-669, -471, -277, -118]}, "seebeck_coefficient_with_scattering_by_density_of_states_microvolt_per_K": {"300 K": [-458, -263, -94, -18], "600 K": [-551, -354, -169, -30], "900 K": [-606, -408, -216, -50]}, "seebeck_coefficient_by_axis_microvolt_per_K": {"a": {"300 K": [-513, -317, -143, -33], "600 K": [-610, -413, -223, -68], "900 K": [-664, -466, -272, -104]}, "b": {"300 K": [-513, -317, -142, -32], "600 K": [-610, -412, -222, -68], "900 K": [-664, -466, -272, -104]}, "c": {"300 K": [-492, -295, -114, -101], "600 K": [-606, -410, -233, -286], "900 K": [-816, -620, -442, -315]}}, "conductivity_over_relaxation_time_1e18_per_ohm_m_s": {"300 K": [0.043, 0.43, 4.2, 35], "600 K": [0.04, 0.4, 3.9, 33], "900 K": [0.037, 0.37, 3.6, 31]}, "conductivity_over_relaxation_time_by_axis_1e18_per_ohm_m_s": {"a": {"300 K": [0.063, 0.62, 6.1, 52], "600 K": [0.059, 0.59, 5.8, 49], "900 K": [0.054, 0.54, 5.3, 44]}, "b": {"300 K": [0.062, 0.62, 6.1, 51], "600 K": [0.059, 0.58, 5.7, 48], "900 K": [0.054, 0.54, 5.3, 43]}, "c": {"300 K": [0.0034, 0.034, 0.29, 1.1], "600 K": [0.0027, 0.026, 0.24, 3.1], "900 K": [0.0033, 0.034, 0.34, 6.2]}}, "fermi_level_above_the_conduction_band_bottom_eV": {"300 K": [-0.09, -0.03, 0.06, 0.27], "600 K": [-0.23, -0.11, 0.02, 0.26], "900 K": [-0.41, -0.23, -0.04, 0.23]}, "conductivity_mass_in_electron_masses": {"300 K": [0.66, 0.66, 0.68, 0.81], "600 K": [0.7, 0.7, 0.72, 0.85], "900 K": [0.76, 0.76, 0.77, 0.9]}, "seebeck_mass_in_electron_masses": {"300 K": [1.2, 1.2, 1.2, 1.1], "600 K": [1.2, 1.2, 1.3, 1.3], "900 K": [1.3, 1.3, 1.3, 1.5]}, "highest_power_factor_over_relaxation_time_1e10_W_per_m_K2_s": {"300 K": 8.6, "600 K": 23, "900 K": 43}, "doping_at_that_power_factor_per_cm3": {"300 K": 2e+20, "600 K": 3e+20, "900 K": 1e+21}, "seebeck_coefficient_at_that_power_factor_microvolt_per_K": {"300 K": -107, "600 K": -142, "900 K": -118}, "gap_of_these_bands_eV": 3.32}, "ground_state": {"method": "r²SCAN", "program": "dft", "energy_above_hull_meV_per_atom": 6, "magnetic_order": "none"}, "notes_on_the_results": {"notes": ["The bands are r²SCAN's, corrected by a fit to HSE06's own levels at 40 k-points. Near the edges the fit misses a point that is left out of it by about 2 meV, on average.", "The bands have a gap of 3.32 eV, against a gap of 2.24 eV in r²SCAN with spin–orbit coupling.", "Within 0.3 eV of their bottom, the conduction bands have minima at Γ (one valley).", "The sums count the calculated bands' states within 1.2 eV of the band edges, with BoltzTraP2's limit on the Fermi function's argument (fd._FD_XMAX) set to 60. For the second set, our script finds the mean squared velocity at each energy in bins of 0.005 meV, on up to eight randomly shifted k-meshes.", "BoltzTraP2 interpolated the bands from 682 k-points that symmetry leaves distinct, and misses further points near the edges by about 1 meV. The crystal's lattice planes lie up to 8.4 Å apart, so each k-point near a band edge was put on a line of 16 across the zone, at right angles to those planes. As a check, the sums were repeated with lines of half as many, and with a Fourier series that is smoother from one line to the next, each time with other random shifts. That changes the given tables of Seebeck coefficients and conductivities by 1% or less, with a coefficient's size taken as at least 86 μV/K and at most 500.", "The values without an axis are for grains of all orientations side by side. It can conduct under 5% as well along c as it does at best, so the coefficient there is of little use.", "The highest power factor is sought among the dopings of 10¹⁷ to 10²¹ per cm³ that give the coefficient the carriers' own sign, and leave the Fermi level within 0.5 eV of the gap. At 900 K it is still rising at one of those limits."]}, "run_times": {"this_property": ["r²SCAN+SOC single point with band energies, 5 runs (15 atoms, 48 k-points): from 12 s (bands at 8 k-points) to 40 s (bands at 89 k-points) on 16 vCPUs (AMD EPYC), summing to 2.4 min.", "Gaussian-process model of a hybrid's correction to the bands, 3 runs: 2 to 3 s each on 4 vCPUs (AMD EPYC), summing to 7 s.", "HSE06+SOC single point with band energies, 2 runs (15 atoms, 18 k-points, light settings): 1.9 min (bands at 14 k-points) and 2.5 min (bands at 18 k-points) on 16 vCPUs (AMD EPYC).", "r²SCAN+SOC single point with band energies, 4 runs (15 atoms, 48 k-points, bands at 112 k-points): 83 s to 1.7 min each on 16 vCPUs (Intel Xeon), summing to 6.2 min.", "BoltzTraP2, band interpolation and Boltzmann transport, 3 runs (15 atoms, 30 bands): from 33 s to 41 s (both of those: 682 irreducible k-points) on 4 vCPUs (Intel Xeon), summing to 1.8 min.", "BoltzTraP2, band interpolation and search for valleys (15 atoms, 30 bands, 240 irreducible k-points): 4 s on 4 vCPUs (Intel Xeon).", "Together these used 3.6 vCPU-hours."]}}